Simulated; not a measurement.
{"formula": "Cs2Ba3Cu2Sb2S10", "space_group": "C2/m", "property": "point defect", "of": {"defect": "Cu vacancy"}, "method": {"name": "r²SCAN+rVV10 supercell at one k-point, searched from several starting structures in PBEsol, corrected for its size, and set against HSE06's band edges", "program": "VASP 6.6.1, with our DFT code for the band edges and the permittivity, and pydefect 0.10.1 for the correction"}, "notes": ["Charges from +1 to −3 were calculated, in a supercell of 57 atoms whose images lie 9.9 Å apart. There, at one mean-value k-point, away from Γ, VASP relaxed 15 defect structures with PBEsol, and then, with r²SCAN+rVV10, the best at each charge that the defect held. A relaxation stops, often at its first step in the second functional, once it is predicted to gain under 4 meV more in the first or 8 meV in the second, and that gain is counted. One that runs out of steps may have up to 50 meV left. The size correction (after Kumagai and Oba) uses a static permittivity of 10.0 to 14.6 by axis.", "The remaining notes are on the crystal's structure and ground state.", "r²SCAN+rVV10 puts Cu's and Ag's filled d levels too high, so such a compound's gap is typically 0.6 to 1.1 eV too narrow, and can close."], "caution": "Some of these results are doubtful; see the notes after them.", "values": {"host_band_gap_eV": 2.41, "stable_charges": [0, -1], "further_charges_may_be_stable": true, "transition_levels": [{"charges": "0/-1", "above_valence_band_eV": null, "below_conduction_band_eV": null}], "formation_energy_with_fermi_level_at_valence_band_top_eV": {"+1": 0.61, "0": null, "-1": 0.97}, "formation_energy_with_fermi_level_in_mid_gap_eV": -0.24, "growth_for_these_energies": {"favours_the_defect": "most", "chemical_potentials_from_elements_at_0_K_eV": {"Cu": -0.55}, "in_equilibrium_with": ["solid BaS from the Materials Project", "solid Ba₃Sb₂S₇ from the Materials Project", "solid Cs₃SbS₄ from the Materials Project", "solid BaS₃ from the Materials Project"]}, "opposite_growth": {"chemical_potentials_from_elements_at_0_K_eV": {"Cu": -0.19}, "in_equilibrium_with": ["solid BaS from the Materials Project", "solid Ba₈Sb₆S₁₇ from the Materials Project", "solid CsCu₂S₂ (structure by analogy)"], "adds_to_formation_energy_eV": 0.36}}, "structure": {"cell": {"a": 16.109, "b": 7.41, "c": 9.362, "beta": 116.67}, "sites": [["Cs", "4i", 0.2888, 0, 0.0665], ["Ba", "2a", 0, 0, 0], ["Ba", "4i", 0.1655, 0, 0.5117], ["Cu", "4h", 0, 0.2923, 0.5], ["Sb", "4i", 0.4336, 0, 0.7772], ["S", "4i", 0.3844, 0, 0.4906], ["S", "8j", 0.063, 0.1448, 0.7359], ["S", "8j", 0.1677, 0.2554, 0.2267]], "relaxed_in": "r²SCAN+rVV10", "starting_structure": "a calculated one from the Open Quantum Materials Database"}, "ground_state": {"method": "r²SCAN+rVV10", "program": "our DFT code", "energy_above_hull_meV_per_atom": 0, "magnetic_order": "none"}, "notes_on_the_results": {"notes": ["From another starting structure this defect rearranged the whole cell, so a lower form exists, its energies are upper limits, and its levels may be wrong.", "Aligned by the mean electrostatic potential, HSE06's valence-band top lies 0.61 eV below r²SCAN+rVV10's, and its conduction-band bottom 0.24 eV above r²SCAN+rVV10's, whose gap is 1.57 eV with the supercell's settings. These values leave out spin–orbit coupling, which hardly changes the ground state's gap. Unless it is said below, a deep level stays put while those edges move, so its depth changes by that edge's shift.", "The level (0/−1) isn't settled: at a charge of 0, its hole might trap itself in so polar a crystal, and no distortion that would trap it was calculated. Whatever that state's energy, the charges +1 and −1 cross 0.18 eV above the valence-band top and 2.23 eV below the conduction-band bottom, so the acceptor level is at least that deep.", "At a charge of −1, its 4 nearest S (at first 2.26 to 2.39 Å away) move about 0.1 Å outwards. At a charge of +1, its 4 nearest S (at first 2.26 to 2.39 Å away) move by up to 0.1 Å outwards and 0.7 Å inwards, and two S have formed a bond of 2.16 Å. At a charge of −3, its 4 nearest S (at first 2.26 to 2.39 Å away) move by up to 0.2 Å outwards.", "The following capture's numbers are only for information, and aren't settled, since the energy of one of its two charges isn't. At a charge of −3 the defect can capture a hole from the valence-band top, which frees 1.54 eV. Its luminescence isn't settled, since with the atoms held the charge of −2 didn't stay on the defect, so these numbers are only for information. The atoms then move, by 6.3 amu^½ Å in mass-weighted distance, and give 0.63 eV to phonons, so the emission peaks at 0.91 eV. Of that relaxation, 0.06 eV is the correction for the cell's size, mostly for the ions' polarisation beyond it. The motion and its forces are only those within the cell. By the forces that set off that motion, the phonons' mean energy is 11 meV, and so the Huang–Rhys factor is 55. That makes the band 0.20 eV wide at half its height in the cold, and 0.43 eV at 300 K. The two states' parabolas cross 0.33 eV up, which is the classical barrier to capture without light. Any error in HSE06's gap passes into these energies. This capture is at the level (−2/−3), 1.54 eV above the valence-band top and 0.87 eV below the conduction-band bottom. That isn't among the levels above, since the state at a charge of −2 misses being stable by 0.14 eV where it comes nearest. In that state, with one unpaired electron and 68% of the atoms' spin on two S, its 4 nearest S (at first 2.26 to 2.39 Å away) move about 0.1 Å outwards.", "Not every starting structure settled in the search for a distortion that traps a hole at a charge of −3, so a lower state at a charge of −2 may have been missed.", "These further numbers aren't settled. At a charge of −2 the search for a trapped hole found one that is bound by 0.75 eV, but its level reached the gap's other edge, where this method can't follow it. The distortion that traps the hole costs 0.80 eV, so that its light would peak at 0.86 eV. With a calculated band mass of 2.5 free-electron masses, a hydrogen-like model would bind the hole at a charge of 0 by roughly 0.24 eV, though it doesn't hold for so tight an orbit.", "At a charge of −3, but for the move of the conduction-band bottom to HSE06's, electrons are bound hardly more deeply than in the perfect crystal, if at all, and may lie on the host. So that charge isn't counted. Whether a charge more positive than 0 is stable isn't known, since that turns on an energy that this method can't give. Whether a charge more negative than −1 is stable isn't known, since that turns on an energy that this method can't give.", "These numbers aren't settled, and are only for information. With the Fermi level at the valence-band top, the formation energy came out at 0.77 eV or less at a charge of 0, 2.79 eV at −2 and 4.33 eV at −3. A bound isn't a run's energy, but that of the next charge with a weakly bound carrier added. Counted from the valence-band top, the runs put the level (−1/−3) at 1.68 eV.", "With the Fermi level less than 1.44 eV below the conduction-band bottom its energy is below zero, so it would form until it had pushed the Fermi level back.", "HSE06 often makes so wide a gap too narrow, by a few tenths of an eV or, in the widest, by over 2 eV, so levels may lie further from one edge or both than is given, and one just inside the true gap may be missed. The edges' error also passes into the formation energies of charged states, and of those with a shallow or localised carrier.", "The remark that a lower form exists rests on a run at a charge of −4, beyond the charges that were calculated here. So a further charge may be stable, but that doesn't show a lower form at any of these."], "on_the_method": {"known_error": "This sort of defect wasn't checked systematically, but donors' levels deeper than 0.1 eV were 0.4 eV from measured ones on average, and anion vacancies' 0.6 eV; formation energies were 0.5 eV off for Schottky and Frenkel pairs, nearly all in halides, and a like calculation of neutral oxygen vacancies was 0.8 eV off."}}, "run_times": {"this_property": ["Our DFT code, r²SCAN single point (19 atoms, 3×3×3 k-mesh): 12 s on 4 vCPUs (AMD EPYC).", "Our DFT code, r²SCAN single point (19 atoms, 100 k-points): 11 s on 16 vCPUs (AMD EPYC).", "Our DFT code, r²SCAN single point with band energies, 3 runs (19 atoms, 3×3×3 k-mesh): from 11 s (bands at 17 k-points) to 16 s (bands at 68 k-points) on 16 vCPUs (AMD EPYC), summing to 41 s.", "Our DFT code, HSE06 single point with band energies (19 atoms, 3×3×3 k-mesh, bands at 3 k-points): 3.1 min on 16 vCPUs (AMD EPYC).", "Our DFT code, r²SCAN single point with band energies (19 atoms, 36 k-points, bands at 4 k-points): 32 s on 4 vCPUs (Intel Xeon).", "Our DFT code, r²SCAN DFPT Γ-point phonons, permittivity and Born charges with their ground state (19 atoms, 36 k-points, further k-points of its own for the field's response): 64 s on 16 vCPUs (AMD EPYC).", "pydefect, finite-size charge corrections, 35 runs: 1 to 4 s each on 4 vCPUs (AMD EPYC), summing to 79 s.", "Its runs, timed or not, include those on the perfect crystal, and any on an element, but not those behind its hull of competing phases."]}}